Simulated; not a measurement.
{"formula": "LaNdCu2O4", "space_group": "P-3m1", "property": "effective masses", "method": {"name": "r²SCAN without spin–orbit coupling or phonons, as the bare bands' conductivity masses, averaged over each edge's carriers at 300 K", "program": "Our DFT code and BoltzTraP2 26.3.1"}, "notes": ["A carrier's mass is the harmonic mean over directions.", "The distance to the next band is the least at one k-point, among the states within 0.1 eV of the edge.", "Real 4f levels, which are left out, can lie within the gap, and then take the place of a band edge.", "The remaining notes are on the crystal's structure and ground state.", "Nd is calculated as trivalent, with its 4f electrons held in the core, so their moment and levels are left out. Its PAW file is pslibrary's, regenerated with an added f projector that was set by agreement with VASP.", "r²SCAN binds monovalent Cu in oxides too weakly against divalent Cu and the metal, by about 0.1 eV for each Cu atom in our test against measurement. So it makes Cu₂O unstable against CuO and Cu, though the real one is stable.", "r²SCAN puts Cu's and Ag's filled d levels too high, so such a compound's gap is typically 0.8 to 1.5 eV too narrow, and can close."], "caution": "Some of these results are doubtful; see the notes after them.", "structure": {"cell": {"a": 3.799, "c": 11.303}, "sites": [["La", "1a", 0, 0, 0], ["Nd", "1b", 0, 0, 0.5], ["Cu", "2d", "1/3", "2/3", 0.2519], ["O", "2d", "1/3", "2/3", 0.0929], ["O", "2d", "1/3", "2/3", 0.4107]], "relaxed_in": "r²SCAN", "starting_structure": "a calculated one from the Open Quantum Materials Database"}, "values": {"electron_mass_mₑ": 0.88, "electron_masses_by_direction_mₑ": {"in the ab plane": 0.77, "along c": 1.2}, "electron_density_of_states_mass_mₑ": 2.3, "effective_density_of_conduction_states_at_300_K_per_cm3": 9e+19, "conduction_bottom_at": "M", "distance_to_the_next_conduction_band_eV": 0.47, "hole_mass_mₑ": 3.1, "hole_masses_by_direction_mₑ": {"in the ab plane": 5.9, "along c": 1.6}, "hole_density_of_states_mass_mₑ": 9.6, "effective_density_of_valence_states_at_300_K_per_cm3": 7.4e+20, "valence_top_at": "K", "distance_to_the_next_valence_band_eV": 0.0}, "ground_state": {"method": "r²SCAN", "program": "our DFT code", "energy_above_hull_meV_per_atom": 31, "magnetic_order_without_4f_moments": "none"}, "notes_on_the_results": {"notes": ["HSE06 puts the valence top at H, so the holes' masses may differ from these."], "on_the_method": {"known_error": "We have no test on bands as narrow as its holes', whose masses depend strongly on the functional, and whose real carriers often hop as small polarons."}}, "run_times": {"this_property": ["Our DFT code, r²SCAN single point with band energies (8 atoms, 72 k-points, bands at 58 k-points): 16 s on 4 vCPUs (Intel Xeon).", "Our DFT code, r²SCAN single point with band energies, 4 runs (8 atoms, 72 k-points): from 7 s (bands at 320 k-points) to 30 s (bands at 260 k-points) on 16 vCPUs (Intel Xeon), summing to 79 s.", "BoltzTraP2, band interpolation and Boltzmann transport (8 atoms, 8 bands, 554 irreducible k-points): 9 s on 4 vCPUs (AMD EPYC).", "Together these used 23 vCPU-minutes."]}}